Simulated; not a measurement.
{"series": "dissociative adsorption, as the crystal changes (reaction: GeH₄(g) → GeH₃* + H*; face: (001)-2×1; cover of the other sites: none; strain: that of growth on Si; at the two atoms of one dimer (bare Si and bare Ge))", "what_changes": "the crystal", "about": "These values are gathered from the members' own records, and the series may have further members that aren't given here. A pair of members is compared in the methods that have both. The methods disagree on it if two put it in opposite orders, each by more than any stated margin, and it's otherwise too close to tell if one is within that margin. Signs are counted likewise. A percentage is null where the mean size is within the margin. Agreement between methods doesn't show that they're right.", "quantities": [{"quantity": "the barrier from the lowest earlier minimum on the surface to the saddle, in eV", "methods_and_checks": ["Plane-wave PAW DFT on slabs in the DFT code, with no zero-point terms. A learned potential proposed the structures, r²SCAN+rVV10 converged them, and any other method is a single point on those. This sort of step missed our check against measurements. Against 3 measured activation energies of hydrides' and HCl's sticking on Si(001) and Ge(001), with zero-point terms added and the lowest of our mechanisms for each, r²SCAN+rVV10 was off by 0.33 eV on average (98% of their mean size), and too low in each. On the same structures the error was 0.26 eV (77%) in HSE06-D3(BJ), 0.21 eV (62%) in rev-vdW-DF2, 0.19 eV (57%) in RPBE. An apparent activation energy of sticking is only a rough measure of the saddle's energy from the gas. RPBE has no dispersion term, so can put a state that dispersion binds, as it does a large adsorbed molecule, far too high. The methods' agreement is therefore also counted without it."], "members": [{"member": "Si", "r²SCAN+rVV10": 0.45, "HSE06-D3(BJ)": 0.53, "rev-vdW-DF2": 0.49, "RPBE": 0.33}, {"member": "Si₀.₅Ge₀.₅", "note": "Its own record says why its value may be off, so it's left out here."}, {"member": "Si₀.₇₅Ge₀.₂₅", "note": "Its own record lists a doubt.", "r²SCAN+rVV10": 0.42, "HSE06-D3(BJ)": 0.47, "rev-vdW-DF2": 0.4, "RPBE": 0.32}], "agreement": {"margin": 0.03, "all methods but RPBE": {"on_each_member's_sign": {"agree": 2, "disagree": 0}, "on_each_pair's_order": {"agree": 0, "disagree": 0, "too_close_to_tell": 1}}, "all methods": {"on_each_member's_sign": {"agree": 2, "disagree": 0}, "on_each_pair's_order": {"agree": 0, "disagree": 0, "too_close_to_tell": 1}}, "HSE06-D3(BJ) against r²SCAN+rVV10": {"on_each_member's_sign": {"agree": 2, "disagree": 0}, "on_each_pair's_order": {"agree": 0, "disagree": 0, "too_close_to_tell": 1}, "mean_difference": 0.065, "mean_absolute_difference_as_percent_of_the_mean_size": 14.9, "mean_absolute_difference_in_changes_between_members_as_percent_of_their_mean_size": 100.0}, "rev-vdW-DF2 against r²SCAN+rVV10": {"on_each_member's_sign": {"agree": 2, "disagree": 0}, "on_each_pair's_order": {"agree": 0, "disagree": 0, "too_close_to_tell": 1}, "mean_difference": 0.01, "mean_absolute_difference_as_percent_of_the_mean_size": 6.9, "mean_absolute_difference_in_changes_between_members_as_percent_of_their_mean_size": 200.0}, "RPBE against r²SCAN+rVV10": {"on_each_member's_sign": {"agree": 2, "disagree": 0}, "on_each_pair's_order": {"agree": 0, "disagree": 0, "too_close_to_tell": 1}, "mean_difference": -0.11, "mean_absolute_difference_as_percent_of_the_mean_size": 25.3, "mean_absolute_difference_in_changes_between_members_as_percent_of_their_mean_size": 66.7}}}, {"quantity": "the largest rise on the whole way from the reactants to the products, any desorption included, in eV", "methods_and_checks": ["Plane-wave PAW DFT on slabs in the DFT code, with no zero-point terms. A learned potential proposed the structures, r²SCAN+rVV10 converged them, and any other method is a single point on those. This sort of step missed our check against measurements. Against 3 measured activation energies of hydrides' and HCl's sticking on Si(001) and Ge(001), with zero-point terms added and the lowest of our mechanisms for each, r²SCAN+rVV10 was off by 0.33 eV on average (98% of their mean size), and too low in each. On the same structures the error was 0.26 eV (77%) in HSE06-D3(BJ), 0.21 eV (62%) in rev-vdW-DF2, 0.19 eV (57%) in RPBE. An apparent activation energy of sticking is only a rough measure of the saddle's energy from the gas. RPBE has no dispersion term, so can put a state that dispersion binds, as it does a large adsorbed molecule, far too high. The methods' agreement is therefore also counted without it."], "members": [{"member": "Si", "r²SCAN+rVV10": 0.45, "HSE06-D3(BJ)": 0.53, "rev-vdW-DF2": 0.49, "RPBE": 0.39}, {"member": "Si₀.₅Ge₀.₅", "note": "Its own record says why its value may be off, so it's left out here."}, {"member": "Si₀.₇₅Ge₀.₂₅", "note": "Its own record lists a doubt.", "r²SCAN+rVV10": 0.42, "HSE06-D3(BJ)": 0.47, "rev-vdW-DF2": 0.4, "RPBE": 0.4}], "agreement": {"margin": 0.03, "all methods but RPBE": {"on_each_member's_sign": {"agree": 2, "disagree": 0}, "on_each_pair's_order": {"agree": 0, "disagree": 0, "too_close_to_tell": 1}}, "all methods": {"on_each_member's_sign": {"agree": 2, "disagree": 0}, "on_each_pair's_order": {"agree": 0, "disagree": 0, "too_close_to_tell": 1}}, "HSE06-D3(BJ) against r²SCAN+rVV10": {"on_each_member's_sign": {"agree": 2, "disagree": 0}, "on_each_pair's_order": {"agree": 0, "disagree": 0, "too_close_to_tell": 1}, "mean_difference": 0.065, "mean_absolute_difference_as_percent_of_the_mean_size": 14.9, "mean_absolute_difference_in_changes_between_members_as_percent_of_their_mean_size": 100.0}, "rev-vdW-DF2 against r²SCAN+rVV10": {"on_each_member's_sign": {"agree": 2, "disagree": 0}, "on_each_pair's_order": {"agree": 0, "disagree": 0, "too_close_to_tell": 1}, "mean_difference": 0.01, "mean_absolute_difference_as_percent_of_the_mean_size": 6.9, "mean_absolute_difference_in_changes_between_members_as_percent_of_their_mean_size": 200.0}, "RPBE against r²SCAN+rVV10": {"on_each_member's_sign": {"agree": 2, "disagree": 0}, "on_each_pair's_order": {"agree": 0, "disagree": 0, "too_close_to_tell": 1}, "mean_difference": -0.04, "mean_absolute_difference_as_percent_of_the_mean_size": 9.2, "mean_absolute_difference_in_changes_between_members_as_percent_of_their_mean_size": 133.3}}}, {"quantity": "the saddle's energy from the gas, in eV", "methods_and_checks": ["Plane-wave PAW DFT on slabs in the DFT code, with no zero-point terms. A learned potential proposed the structures, r²SCAN+rVV10 converged them, and any other method is a single point on those. This sort of step missed our check against measurements. Against 3 measured activation energies of hydrides' and HCl's sticking on Si(001) and Ge(001), with zero-point terms added and the lowest of our mechanisms for each, r²SCAN+rVV10 was off by 0.33 eV on average (98% of their mean size), and too low in each. On the same structures the error was 0.26 eV (77%) in HSE06-D3(BJ), 0.21 eV (62%) in rev-vdW-DF2, 0.19 eV (57%) in RPBE. An apparent activation energy of sticking is only a rough measure of the saddle's energy from the gas. RPBE has no dispersion term, so can put a state that dispersion binds, as it does a large adsorbed molecule, far too high. The methods' agreement is therefore also counted without it."], "members": [{"member": "Si", "r²SCAN+rVV10": -0.09, "HSE06-D3(BJ)": -0.12, "rev-vdW-DF2": 0.02, "RPBE": 0.39}, {"member": "Si₀.₅Ge₀.₅", "note": "Its own record says why its value may be off, so it's left out here."}, {"member": "Si₀.₇₅Ge₀.₂₅", "note": "Its own record lists a doubt.", "r²SCAN+rVV10": -0.07, "HSE06-D3(BJ)": -0.13, "rev-vdW-DF2": -0.03, "RPBE": 0.4}], "agreement": {"margin": 0.03, "all methods but RPBE": {"on_each_member's_sign": {"agree": 0, "disagree": 0, "too_close_to_tell": 2}, "on_each_pair's_order": {"agree": 0, "disagree": 0, "too_close_to_tell": 1}}, "all methods": {"on_each_member's_sign": {"agree": 0, "disagree": 2}, "on_each_pair's_order": {"agree": 0, "disagree": 0, "too_close_to_tell": 1}}, "HSE06-D3(BJ) against r²SCAN+rVV10": {"on_each_member's_sign": {"agree": 2, "disagree": 0}, "on_each_pair's_order": {"agree": 0, "disagree": 0, "too_close_to_tell": 1}, "mean_difference": -0.045, "mean_absolute_difference_as_percent_of_the_mean_size": 56.2, "mean_absolute_difference_in_changes_between_members_as_percent_of_their_mean_size": null}, "rev-vdW-DF2 against r²SCAN+rVV10": {"on_each_member's_sign": {"agree": 0, "disagree": 0, "too_close_to_tell": 2}, "on_each_pair's_order": {"agree": 0, "disagree": 0, "too_close_to_tell": 1}, "mean_difference": 0.075, "mean_absolute_difference_as_percent_of_the_mean_size": 93.8, "mean_absolute_difference_in_changes_between_members_as_percent_of_their_mean_size": null}, "RPBE against r²SCAN+rVV10": {"on_each_member's_sign": {"agree": 0, "disagree": 2}, "on_each_pair's_order": {"agree": 0, "disagree": 0, "too_close_to_tell": 1}, "mean_difference": 0.475, "mean_absolute_difference_as_percent_of_the_mean_size": 593.8, "mean_absolute_difference_in_changes_between_members_as_percent_of_their_mean_size": null}}}, {"quantity": "the adsorption energy, in eV", "methods_and_checks": ["Plane-wave PAW DFT on slabs in the DFT code, with no zero-point terms. A learned potential proposed the structures, r²SCAN+rVV10 converged them, and any other method is a single point on those. This sort of step missed our check against measurements. Against 3 measured activation energies of hydrides' and HCl's sticking on Si(001) and Ge(001), with zero-point terms added and the lowest of our mechanisms for each, r²SCAN+rVV10 was off by 0.33 eV on average (98% of their mean size), and too low in each. On the same structures the error was 0.26 eV (77%) in HSE06-D3(BJ), 0.21 eV (62%) in rev-vdW-DF2, 0.19 eV (57%) in RPBE. An apparent activation energy of sticking is only a rough measure of the saddle's energy from the gas. RPBE has no dispersion term, so can put a state that dispersion binds, as it does a large adsorbed molecule, far too high. The methods' agreement is therefore also counted without it."], "members": [{"member": "Si", "r²SCAN+rVV10": -0.53, "HSE06-D3(BJ)": -0.65, "rev-vdW-DF2": -0.47, "RPBE": 0.06}, {"member": "Si₀.₅Ge₀.₅", "note": "Its own record lists a doubt. Its reaction energy is for the product in which GeH₃ goes to the Ge atom and H to the Si atom, and its other values are for a path on which GeH₃ goes to the Si atom and H to the Ge atom.", "r²SCAN+rVV10": -0.52, "HSE06-D3(BJ)": -0.63, "rev-vdW-DF2": -0.44, "RPBE": 0.07}, {"member": "Si₀.₇₅Ge₀.₂₅", "note": "Its own record lists a doubt.", "r²SCAN+rVV10": -0.49, "HSE06-D3(BJ)": -0.6, "rev-vdW-DF2": -0.42, "RPBE": 0.08}], "agreement": {"margin": 0.03, "all methods but RPBE": {"on_each_member's_sign": {"agree": 3, "disagree": 0}, "on_each_pair's_order": {"agree": 1, "disagree": 0, "too_close_to_tell": 2}}, "all methods": {"on_each_member's_sign": {"agree": 0, "disagree": 3}, "on_each_pair's_order": {"agree": 0, "disagree": 0, "too_close_to_tell": 3}}, "HSE06-D3(BJ) against r²SCAN+rVV10": {"on_each_member's_sign": {"agree": 3, "disagree": 0}, "on_each_pair's_order": {"agree": 1, "disagree": 0, "too_close_to_tell": 2}, "mean_difference": -0.113, "mean_absolute_difference_as_percent_of_the_mean_size": 22.1, "mean_absolute_difference_in_changes_between_members_as_percent_of_their_mean_size": null}, "rev-vdW-DF2 against r²SCAN+rVV10": {"on_each_member's_sign": {"agree": 3, "disagree": 0}, "on_each_pair's_order": {"agree": 1, "disagree": 0, "too_close_to_tell": 2}, "mean_difference": 0.07, "mean_absolute_difference_as_percent_of_the_mean_size": 13.6, "mean_absolute_difference_in_changes_between_members_as_percent_of_their_mean_size": null}, "RPBE against r²SCAN+rVV10": {"on_each_member's_sign": {"agree": 0, "disagree": 3}, "on_each_pair's_order": {"agree": 0, "disagree": 0, "too_close_to_tell": 3}, "mean_difference": 0.583, "mean_absolute_difference_as_percent_of_the_mean_size": 113.6, "mean_absolute_difference_in_changes_between_members_as_percent_of_their_mean_size": null}}}, {"quantity": "the reaction energy, in eV", "methods_and_checks": ["Plane-wave PAW DFT on slabs in the DFT code, with no zero-point terms. A learned potential proposed the structures, r²SCAN+rVV10 converged them, and any other method is a single point on those. This sort of step missed our check against measurements. Against 3 measured activation energies of hydrides' and HCl's sticking on Si(001) and Ge(001), with zero-point terms added and the lowest of our mechanisms for each, r²SCAN+rVV10 was off by 0.33 eV on average (98% of their mean size), and too low in each. On the same structures the error was 0.26 eV (77%) in HSE06-D3(BJ), 0.21 eV (62%) in rev-vdW-DF2, 0.19 eV (57%) in RPBE. An apparent activation energy of sticking is only a rough measure of the saddle's energy from the gas. RPBE has no dispersion term, so can put a state that dispersion binds, as it does a large adsorbed molecule, far too high. The methods' agreement is therefore also counted without it."], "members": [{"member": "Si", "r²SCAN+rVV10": -2.1, "HSE06-D3(BJ)": -2.15, "rev-vdW-DF2": -1.81, "RPBE": -1.43}, {"member": "Si₀.₅Ge₀.₅", "note": "Its own record lists a doubt. Its reaction energy is for the product in which GeH₃ goes to the Ge atom and H to the Si atom, and its other values are for a path on which GeH₃ goes to the Si atom and H to the Ge atom.", "r²SCAN+rVV10": -2.0, "HSE06-D3(BJ)": -2.06, "rev-vdW-DF2": -1.66, "RPBE": -1.29}, {"member": "Si₀.₇₅Ge₀.₂₅", "note": "Its own record lists a doubt.", "r²SCAN+rVV10": -2.04, "HSE06-D3(BJ)": -2.11, "rev-vdW-DF2": -1.75, "RPBE": -1.35}], "agreement": {"margin": 0.03, "all methods but RPBE": {"on_each_member's_sign": {"agree": 3, "disagree": 0}, "on_each_pair's_order": {"agree": 3, "disagree": 0}}, "all methods": {"on_each_member's_sign": {"agree": 3, "disagree": 0}, "on_each_pair's_order": {"agree": 3, "disagree": 0}}, "HSE06-D3(BJ) against r²SCAN+rVV10": {"on_each_member's_sign": {"agree": 3, "disagree": 0}, "on_each_pair's_order": {"agree": 3, "disagree": 0}, "mean_difference": -0.06, "mean_absolute_difference_as_percent_of_the_mean_size": 2.9, "mean_absolute_difference_in_changes_between_members_as_percent_of_their_mean_size": 20.0}, "rev-vdW-DF2 against r²SCAN+rVV10": {"on_each_member's_sign": {"agree": 3, "disagree": 0}, "on_each_pair's_order": {"agree": 3, "disagree": 0}, "mean_difference": 0.307, "mean_absolute_difference_as_percent_of_the_mean_size": 15.0, "mean_absolute_difference_in_changes_between_members_as_percent_of_their_mean_size": 50.0}, "RPBE against r²SCAN+rVV10": {"on_each_member's_sign": {"agree": 3, "disagree": 0}, "on_each_pair's_order": {"agree": 3, "disagree": 0}, "mean_difference": 0.69, "mean_absolute_difference_as_percent_of_the_mean_size": 33.7, "mean_absolute_difference_in_changes_between_members_as_percent_of_their_mean_size": 40.0}}}]}